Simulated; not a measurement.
{"formula": "Hf2N2S", "space_group": "P-3m1", "property": "Seebeck coefficient against doping and temperature", "of": {"carriers": "holes"}, "method": {"name": "Boltzmann equation at a constant relaxation time, on HSE06's bands with spin–orbit coupling, as our own script fitted them to its levels and r²SCAN's", "program": "The DFT code and BoltzTraP2 26.3.1"}, "notes": ["BoltzTraP2 interpolated the bands from 158 k-points that symmetry leaves distinct, and misses further points near the edges by about 1 meV.", "Each mass is that of one parabolic band with as many holes and the same conductivity or Seebeck coefficient.", "The values without an axis are for grains of all orientations side by side.", "While one sign of carrier conducts, the coefficient depends on how the relaxation time changes with energy, and not on its length. The second set of values has scattering in proportion to the density of states, which in doped crystals missed measurements by more, nearly always falling short, and sometimes had the wrong sign.", "Doping only moves the Fermi level in the static crystal's bands, which is crude at 10²¹ per cm³. Phonon drag and polarons are left out, and whether the crystal can be so doped or so heated isn't calculated.", "The remaining notes are on the crystal's structure and ground state.", "A real form can lie above another if it is made at high pressure or temperature. DFT can also misrank two forms, as r²SCAN puts rutile above anatase, and hcp Co above bcc.", "The gap in r²SCAN is typically 20 to 30% too narrow, by our tests."], "caution": "Some of these results are doubtful; see the notes after them.", "values": {"net_doping_per_cm3": [1e+18, 1e+19, 1e+20, 1e+21], "seebeck_coefficient_microvolt_per_K": {"300 K": [389, 201, 67, null], "600 K": [487, 292, 126, null], "900 K": [550, 354, 176, 72]}, "seebeck_coefficient_with_scattering_by_density_of_states_microvolt_per_K": {"300 K": [334, 151, 33, null], "600 K": [424, 231, 71, null], "900 K": [479, 283, 106, 3]}, "seebeck_coefficient_by_axis_microvolt_per_K": {"a": {"300 K": [389, 200, 67, null], "600 K": [488, 293, 129, null], "900 K": [555, 359, 184, 89]}, "c": {"300 K": [390, 201, 67, null], "600 K": [486, 291, 123, null], "900 K": [544, 347, 166, 41]}}, "conductivity_over_relaxation_time_1e18_per_ohm_m_s": {"300 K": [0.062, 0.61, 5.4, null], "600 K": [0.057, 0.56, 5.1, null], "900 K": [0.052, 0.51, 4.8, 33]}, "conductivity_over_relaxation_time_by_axis_1e18_per_ohm_m_s": {"a": {"300 K": [0.05, 0.49, 4.2, null], "600 K": [0.045, 0.45, 4.1, null], "900 K": [0.042, 0.41, 3.9, 32]}, "c": {"300 K": [0.088, 0.86, 7.6, null], "600 K": [0.08, 0.79, 7.2, null], "900 K": [0.072, 0.71, 6.5, 35]}}, "undoped_seebeck_coefficient_microvolt_per_K": {"900 K": -126}, "undoped_seebeck_coefficient_with_scattering_by_density_of_states_microvolt_per_K": {"900 K": 168}, "undoped_seebeck_coefficient_by_axis_microvolt_per_K": {"a": {"900 K": -364}, "c": {"900 K": 391}}, "undoped_conductivity_over_relaxation_time_1e18_per_ohm_m_s": {"900 K": 8e-05}, "undoped_conductivity_over_relaxation_time_by_axis_1e18_per_ohm_m_s": {"a": {"900 K": 8.2e-05}, "c": {"900 K": 7.6e-05}}, "undoped_carriers_of_each_sign_per_cm3": {"900 K": 710000000000000.0}, "fermi_level_below_the_valence_band_top_eV": {"300 K": [-0.05, 0.02, 0.16, null], "600 K": [-0.16, -0.04, 0.14, null], "900 K": [-0.3, -0.11, 0.1, 0.49]}, "conductivity_mass_in_electron_masses": {"300 K": [0.45, 0.46, 0.53, null], "600 K": [0.5, 0.5, 0.55, null], "900 K": [0.54, 0.55, 0.59, 0.85]}, "seebeck_mass_in_electron_masses": {"300 K": [0.44, 0.45, 0.49, null], "600 K": [0.47, 0.48, 0.52, null], "900 K": [0.52, 0.52, 0.56, 0.82]}, "highest_power_factor_over_relaxation_time_1e10_W_per_m_K2_s": {"300 K": 2.8, "600 K": 8.1, "900 K": 17}, "doping_at_that_power_factor_per_cm3": {"300 K": 3e+19, "600 K": 1e+20, "900 K": 1e+21}, "seebeck_coefficient_at_that_power_factor_microvolt_per_K": {"300 K": 129, "600 K": 118, "900 K": 72}, "with_a_coefficient_of_at_least_100_microvolt_per_K": {"highest_power_factor_over_relaxation_time_1e10_W_per_m_K2_s": {"900 K": 17}, "doping_at_that_power_factor_per_cm3": {"900 K": 4e+20}, "seebeck_coefficient_at_that_power_factor_microvolt_per_K": {"900 K": 100}}, "gap_of_these_bands_eV": 1.76}, "structure": {"cell": {"a": 3.579, "c": 6.418}, "sites": [["Hf", "2d", "1/3", "2/3", 0.2966], ["N", "2d", "1/3", "2/3", 0.6342], ["S", "1a", 0, 0, 0]], "relaxed_in": "r²SCAN", "starting_structure": "a calculated one from the Materials Project"}, "ground_state": {"method": "r²SCAN", "program": "dft", "energy_above_hull_meV_per_atom": 15, "magnetic_order": "none"}, "notes_on_the_results": {"notes": ["The bands are r²SCAN's, corrected by a fit to HSE06's own levels at 58 k-points. Near the edges the fit misses a point that is left out of it by about 1 meV, on average.", "The bands have a gap of 1.76 eV, against a gap of 1.20 eV in r²SCAN with spin–orbit coupling.", "Within 0.3 eV of their top, the valence bands have maxima at Γ (one valley).", "The undoped values hang on the gap, and the coefficient above all on the assumption that electrons and holes have the same relaxation time. At 900 K the two sets disagree even in its sign, so the bands alone don't settle it. At 900 K they hold only for a perfect crystal, since a real one's defects can outnumber so few carriers. At 900 K the coefficient can be tens of μV/K off, since the sums count no state over 18 kT from the Fermi level. At 300 and 600 K the gap is too wide for the sums to give them.", "A null Seebeck coefficient at one doping is where the Fermi level would lie over 0.5 eV beyond the gap, which wasn't calculated.", "The highest power factor is sought among the dopings of 10¹⁷ to 10²¹ per cm³ that give the coefficient the carriers' own sign, and leave the Fermi level within 0.5 eV of the gap. At 900 K it is still rising at one of those limits. At 900 K its coefficient is under 100 μV/K in size, so the carriers' own conduction of heat would leave a poor thermoelectric.", "The remaining notes are on the crystal's structure and ground state.", "The crystal lies 15 meV per atom above another structure of this formula, one built by analogy with a form of Zr₂N₂S, in space group P6_3/mmc."], "on_the_method": {"known_error": "In our only tests with gaps over 1 eV in r²SCAN, on three oxides and TiCoSb, whose gaps reach 2.2 eV, it fell short of all 14 measured coefficients, typically by a third."}}, "run_times": {"this_property": ["r²SCAN+SOC single point with band energies, 3 runs (5 atoms, 196 k-points): from 11 s (bands at 13 k-points) to 18 s (bands at 76 k-points) on 4 vCPUs (AMD EPYC), summing to 44 s.", "r²SCAN+SOC single point with band energies (5 atoms, 196 k-points, bands at 82 k-points): 8 s on 16 vCPUs (AMD EPYC).", "Gaussian-process model of a hybrid's correction to the bands, 3 runs: 2 s each on 4 vCPUs (AMD EPYC), summing to 6 s.", "HSE06+SOC single point with band energies, 2 runs (5 atoms, 81 k-points, light settings): 45 s (bands at 20 k-points) and 47 s (bands at 25 k-points) on 16 vCPUs (AMD EPYC).", "BoltzTraP2, band interpolation and Boltzmann transport (5 atoms, 4 bands, 158 irreducible k-points): 6 s on 4 vCPUs (Intel Xeon).", "BoltzTraP2, band interpolation and search for valleys (5 atoms, 4 bands, 158 irreducible k-points): 6 s on 4 vCPUs (AMD EPYC).", "Together these used 31 vCPU-minutes."]}}